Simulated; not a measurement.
{"formula": "Rb4CaNp3O12", "space_group": "Im-3m", "property": "band gap", "method": {"name": "HSE06, without phonons or spin–orbit coupling", "program": "dft", "known_error": "We have no test on such magnets, and in our tests on four magnetic dioxides of actinides HSE06 missed the measured gap by 0.3 eV on average."}, "notes": ["Spin–orbit coupling, which is left out, splits a partly filled f shell, and may change this gap markedly.", "The remaining notes are on the crystal's structure and ground state.", "A partly filled 5f shell has several states in r²SCAN, and a calculation can end in one that is up to 0.1 eV per atom above the lowest, with another gap and another ranking of the magnetic orders.", "The ground state's moments on neptunium are the spins alone, without the orbital moments that spin–orbit coupling brings. The real moments on neptunium, and their order, may be quite different, or they may vanish.", "r²SCAN puts the filled 5f levels of neptunium too high and the empty ones too low, so the real gap may be much wider than r²SCAN's, as it was by 1.5 to 2 eV in our tests of three dioxides.", "r²SCAN can choose the wrong magnetic order, or give one to a crystal that really has none."], "caution": "The crystal's structure or ground state is in some doubt; see the notes after the results.", "structure": {"cell": {"a": 8.618}, "sites": [["Rb", "8c", 0.25, 0.25, 0.25], ["Ca", "2a", 0, 0, 0], ["Np", "6b", 0, 0.5, 0.5], ["O", "12d", 0.25, 0, 0.5], ["O", "12e", 0.2763, 0, 0]], "relaxed_in": "r²SCAN", "starting_structure": "a calculated one from the Alexandria database"}, "values": {"band_gap_eV": 3.57, "gap_type": null, "least_direct_gap_eV": null, "band_gap_with_spin_orbit_eV": null}, "ground_state": {"method": "r²SCAN", "program": "dft", "energy_above_hull_meV_per_atom": 0, "band_gap_eV": 1.72, "band_gap_with_spin_orbit_eV": 1.19, "magnetic_order": "antiferromagnetic"}, "notes_on_the_results": {"notes": ["Whether the gap is direct is left open, since the calculated cell, of 40 atoms, is nearly 8 copies of a smaller one, whose bands it folds together.", "HSE06 with spin–orbit coupling isn't set up here for magnets. The change that the coupling makes in r²SCAN would leave a gap of 3.04 eV, but what it does to this partly filled shell there needn't hold in HSE06.", "The remaining notes are on the crystal's structure and ground state.", "The ground state's band edges weren't searched for again with spin–orbit coupling, so its gap with that may be too wide."]}, "run_times": {"this_property": ["HSE06 single point with band energies, 2 runs (40 atoms, 3×3×3 k-mesh, bands at 3 k-points, spin-polarised): 7.3 to 7.4 min each on 32 vCPUs (Intel Xeon).", "PBEsol+U single point, 2 runs (40 atoms, 4 k-points, spin-polarised): 12 to 28 s each on 4 vCPUs (Intel Xeon).", "PBEsol+U search for the lowest filling of the orbitals (40 atoms, 4 k-points, spin-polarised, light settings): 16 s on 4 vCPUs (Intel Xeon).", "Together these used 7.9 vCPU-hours."]}}